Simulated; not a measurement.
{"formula": "C12H16CaK2N12O16", "space_group": "C2/m", "property": "point defect", "of": {"defect": "Ca on K's site"}, "method": {"name": "DD-RSH-CAM supercell at one k-point, with the atoms held where r²SCAN+rVV10 left them after a search in PBEsol, and corrected for its size", "program": "VASP 6.6.1, with our DFT code for the band gap and the permittivities, and pydefect 0.10.1 for the correction"}, "notes": ["Charges from +1 to −1 were calculated, in a supercell of 118 atoms whose images lie 10.5 Å apart. There, at one mean-value k-point, away from Γ, VASP relaxed ten defect structures with PBEsol, and then, with r²SCAN+rVV10, the best at each charge that the defect held. A relaxation stops, often at its first step in the second functional, once it is predicted to gain under 4 meV more in the first or 8 meV in the second, and that gain is counted. One that runs out of steps may have up to 50 meV left. The size correction (after Kumagai and Oba) uses a static permittivity of 4.0 to 9.0 by axis.", "Only the nearest neighbours are listed, so longer bonds may be left out.", "In our tests on nine oxides of Zn, Cd or main-group metals, DD-RSH-CAM's gap was always wider than the measured one, by 0.7 eV on average. So this gap may be too wide, and levels may lie nearer one edge or both than is given.", "The remaining notes are on the crystal's structure and ground state.", "The gap in r²SCAN+rVV10 is typically 20 to 30% too narrow, by our tests."], "caution": "Some of these results are doubtful; see the notes after them.", "structure": {"cell": {"a": 10.487, "b": 16.267, "c": 6.841, "beta": 97.97}, "sites": [["K", "4i", 0.3602, 0, 0.2213], ["Ca", "2a", 0, 0, 0], ["C", "4g", 0, 0.3208, 0], ["C", "4h", 0, 0.3141, 0.5], ["C", "8j", 0.1024, 0.1832, 0.5909], ["C", "8j", 0.1032, 0.1901, 0.0906], ["O", "4g", 0, 0.3962, 0], ["O", "4h", 0, 0.3894, 0.5], ["O", "4i", 0.1058, 0, 0.3318], ["O", "4i", 0.1923, 0, 0.8579], ["O", "8j", 0.1997, 0.1476, 0.676], ["O", "8j", 0.1999, 0.1538, 0.1748], ["N", "4g", 0, 0.1489, 0], ["N", "4h", 0, 0.1414, 0.5], ["N", "8j", 0.1009, 0.2681, 0.59], ["N", "8j", 0.1005, 0.2751, 0.0911], ["H", "8j", 0.0753, 0.0482, 0.398], ["H", "8j", 0.1787, 0.2986, 0.6681], ["H", "8j", 0.1776, 0.306, 0.1687], ["H", "8j", 0.2018, 0.0487, 0.7766]], "relaxed_in": "r²SCAN+rVV10", "starting_structure": "a measured one from the Crystallography Open Database"}, "values": {"host_band_gap_eV": 8.78, "stable_charges": [1, 0], "further_charges_may_be_stable": true, "transition_levels": [{"charges": "+1/0", "above_valence_band_eV": 6.97, "below_conduction_band_eV": 1.81}]}, "ground_state": {"method": "r²SCAN+rVV10", "program": "our DFT code", "energy_above_hull_meV_per_atom": 6, "magnetic_order": "none"}, "notes_on_the_results": {"notes": ["VASP then ran DD-RSH-CAM on two of the defect's structures and on the perfect cell, with the atoms held. Those are the states that were stable in r²SCAN or might become so, and the hybrid hasn't tested any other charge. The valence-band top is the perfect cell's highest level, moved by r²SCAN's step from its k-point to the true top, and the gap of 8.8 eV is DD-RSH-CAM's by our DFT code. DD-RSH-CAM's share of exact exchange falls from 100% at short range to 39% at long range, which is the inverse of the crystal's electronic permittivity, and is half way between at 0.3 Å.", "As the Fermi level rises through the gap, the defect's charge goes from +1 to 0. (+1/0) lies 6.97 eV above the valence-band top and 1.81 eV below the conduction-band bottom. No negative state was found to be stable in the gap (but no starting structure put a second electron into the first one's distortion).", "Counting from the valence-band top, the study from r²SCAN+rVV10's energies, in HSE06's gap of 6.2 eV, has (+1/0) at 4.61 eV. That puts (+1/0) 1.59 eV below HSE06's conduction-band bottom. That study's energy at a charge of 0 isn't plain r²SCAN's, whose self-interaction tends to spread a carrier. The trapped electron's energy is taken from its orbital, as calculated in the same structure without that carrier.", "At a charge of +1, it has 8 O at 2.43 to 2.94 Å and 4 H at 3.06 to 3.42 Å, where K had 8 O at 2.81 to 3.01 Å and 4 H at 3.35 to 3.40 Å. At a charge of 0, with one unpaired electron and 62% of the atoms' spin on one C, it has 7 O at 2.20 to 3.08 Å and 3 H at 3.01 to 3.21 Å, where K had 8 O at 2.81 to 3.01 Å and 4 H at 3.35 to 3.40 Å (of which 1 O is now 3.18 Å away and 1 H is now 3.63 Å away), and lies 0.3 Å off the site.", "At a charge of 0, DD-RSH-CAM leaves a force of 1.1 eV/Å, net of any in the perfect cell, on an atom, so that state might gain up to some tenths of an eV by relaxing. With self-interaction taken out, the study in r²SCAN traps an electron 1.59 eV from the conduction-band bottom, at a charge of 0. Methods can differ by half an eV or more on such a carrier, even on one structure.", "At a charge of −1 the extra electrons spread widely from each of the search's usual starting structures that settled in PBEsol, whose conduction band lies too low. So four distorted starting structures were relaxed again at a k-point where that band lies 0.12 eV higher. None gave a settled structure with those electrons localised in the gap. A DX centre isn't ruled out."], "on_the_method": {"known_error": "This sort of defect wasn't checked systematically, but donors' levels deeper than 0.1 eV were 0.4 eV from measured ones on average, and anion vacancies' 0.2 eV."}}, "run_times": {"this_property": ["Our DFT code, r²SCAN DFPT permittivity and Born charges with their ground state (59 atoms, 24 k-points, further k-points of its own for the field's response): 26 s on 16 vCPUs (AMD EPYC).", "Our DFT code, RPA@r²SCAN dielectric matrix at one q-point with its ground state (59 atoms, 2 k-points, 2,411 empty bands, 100 eV screening cutoff): 3.8 min on 16 vCPUs (Intel Xeon).", "Our DFT code, DD-RSH-CAM single point (59 atoms, 12 k-points): 1.9 min on 16 vCPUs (AMD EPYC).", "Our DFT code, DD-RSH-CAM's screened stand-in single point with band energies (59 atoms, 12 k-points, bands at 3 k-points): 4.4 min on 16 vCPUs (Intel Xeon).", "Our DFT code, r²SCAN single point, 2 runs (59 atoms): 14 s (24 k-points) and 21 s (80 k-points) on 16 vCPUs (AMD EPYC).", "Our DFT code, r²SCAN single point with band energies, 3 runs (59 atoms): from 17 s (24 k-points, bands at 32 k-points) to 23 s (36 k-points, bands at 4 k-points) on 16 vCPUs, summing to 62 s.", "Our DFT code, HSE06 single point with band energies (59 atoms, 12 k-points, bands at 3 k-points): 5.1 min on 16 vCPUs (Intel Xeon).", "Our DFT code, r²SCAN DFPT Γ-point phonons, permittivity and Born charges with their ground state (59 atoms, 24 k-points, further k-points of its own for the field's response): 4.2 min on 16 vCPUs (Intel Xeon).", "pydefect, finite-size charge corrections, 18 runs: 2 to 6 s each on 4 vCPUs, summing to 59 s.", "Its runs, timed or not, include those on the perfect crystal, and the semilocal search for the defect's structures."]}}